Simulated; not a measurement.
{"formula": "MnAu3Te4", "space_group": "P-43m", "property": "Bader charges", "method": {"name": "r²SCAN+rVV10, with Bader's analysis of the density", "program": "our DFT code", "known_error": "In our tests on over 100 crystals, our DFT code's and VASP's mean charges of an element differed by 0.01 e in the median, and by about 0.3 e at most, in perchlorates, where our DFT code's match a calculation with all the electrons."}, "notes": ["A Bader charge is not an oxidation state: in a salt it's usually smaller, and in an alloy it also counts how the atoms share the space.", "Our own script averages the atoms' charges, and gives any maximum of the density on a bond between two like atoms of a non-metal or metalloid to those atoms.", "Electrons between the atoms, as in an electride, count as an atom's unless the density has a maximum there.", "The values leave out spin–orbit coupling.", "The remaining notes are on the crystal's structure and ground state.", "r²SCAN+rVV10 can give a metal moments that are too large, or that the real one lacks, and can choose the wrong order."], "structure": {"cell": {"a": 5.965}, "sites": [["Mn", "1a", 0, 0, 0], ["Au", "3d", 0.5, 0, 0], ["Te", "4e", 0.28, 0.28, 0.28]], "relaxed_in": "r²SCAN+rVV10", "starting_structure": "a calculated one from the Alexandria database"}, "values": {"mean_charges_e": {"Mn": 1.03, "Au": -0.41, "Te": 0.05}, "mean_basin_volumes_Å3": {"Mn": 13.3, "Au": 25.4, "Te": 30.7}}, "ground_state": {"method": "r²SCAN+rVV10", "program": "our DFT code", "energy_above_hull_meV_per_atom": 98, "magnetic_order": "antiferromagnetic"}, "run_times": {"this_property": ["Our DFT code, r²SCAN+rVV10 single point with Bader charges (16 atoms, 6×6×6 k-mesh, spin-polarised): 72 s on 16 vCPUs (Intel Xeon)."]}}